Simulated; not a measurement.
{"formula": "Ti3Zn2Ga", "space_group": "P4/mmm", "property": "a calculation that gave no result", "of": {"calculation": "magnetocrystalline anisotropy", "settings": {"functional": "r2SCAN", "self-consistent": false}}, "method": {"name": "magnetocrystalline anisotropy, for the crystal as relaxed in r²SCAN", "program": "dft"}, "notes": ["The remaining notes are on the crystal's structure and ground state.", "r²SCAN can give a metal moments that are too large, or that the real one lacks, and can choose the wrong order."], "caution": "The crystal's structure or ground state is in some doubt; see the notes after the results.", "structure": {"cell": {"a": 2.8, "c": 11.8}, "sites": [["Ti", "1a", 0, 0, 0], ["Ti", "2g", 0, 0, 0.3305], ["Zn", "2h", 0.5, 0.5, 0.1655], ["Ga", "1d", 0.5, 0.5, 0.5]], "relaxed_in": "r²SCAN", "starting_structure": "a calculated one from the Alexandria database"}, "ground_state": {"method": "r²SCAN", "program": "dft", "energy_above_hull_meV_per_atom": 32, "magnetic_order": "antiferromagnetic", "kind_of_order_is_decided_in_this_method": false}, "notes_on_the_results": {"notes": ["The anisotropy is not settled, since the spins' response to spin–orbit coupling could not be solved.", "The remaining notes are on the crystal's structure and ground state.", "Another structure of this formula, one from Alexandria in space group Cmmm, lies 20 meV per atom below the crystal.", "The magnetic order is undecided, since the lowest states are too close to rank with confidence.", "In its magnetic order, a distortion strains the crystal by up to 0.5% and shifts atoms by up to 0.02 Å, which is averaged out in the structure that is given."]}, "run_times": {"this_calculation": ["r²SCAN single point with force-theorem magnetic anisotropy, stopped by an error (24 atoms, 120 k-points, spin-polarised): 91 s on 16 vCPUs (AMD EPYC)."]}}